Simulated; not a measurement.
{"formula": "GaP", "space_group": "F-43m", "property": "the optical frequencies, with the atoms that move in each", "method": {"name": "lattice dynamics at Γ, starting from the crystal as relaxed in BEEF-vdW", "program": "VASP 6.6.1", "run_in": "BEEF-vdW", "as_run": ["VASP calculated the vibrations at Γ from displacements in BEEF-vdW, for the relaxed crystal."], "in_general": "The harmonic frequencies at the zone centre of the primitive cell are calculated in the ground state's own method and magnetic order, for a metal or an insulator. They leave out the longitudinal shift, anharmonicity and the rest of the zone, so they can't show that a crystal is stable. Against 15 or more crystals' measurements, r²SCAN's and HSE06's highest frequency was typically 2 or 3% off, more if soft. Our DFT code gives the force constants, or VASP the forces on displaced atoms, from which our own scripts take them. The scripts impose the crystal's symmetry and the acoustic sum rule, and find the modes."}, "notes": ["VASP calculated the vibrations at Γ from displacements in BEEF-vdW, for the relaxed crystal."], "structure": {"cell": {"a": 5.526}, "sites": [["Ga", "4a", 0, 0, 0], ["P", "4c", 0.25, 0.25, 0.25]], "relaxed_in": "BEEF-vdW", "starting_structure": "a measured one from the Crystallography Open Database"}, "values": {"lowest_optical_vibration_at_Γ_in_cm⁻¹": 342, "highest_vibration_at_Γ_without_the_longitudinal_shift_in_cm⁻¹": 342}, "notes_on_the_results": {"notes": ["Optical vibrations at Γ in cm⁻¹: 342 (×3). Its kinetic energy is 69% P and 31% Ga. In a polar crystal these are the transverse frequencies.", "Each element's frequency in cm⁻¹, if one of its atoms moved in every primitive cell, all in step, with the other atoms held, as a root mean square over sites and directions: Ga 190 and P 284. That leaves out the forces between an atom and its own copies, the nearest 3.9 Å away, so an atom that moved alone could be far faster. The root mean square of all the frequencies at Γ, with the three acoustic ones as zero, is 242 cm⁻¹."]}, "run_times": {"this_calculation": ["VASP, BEEF-vdW forces in one displaced cell for Γ phonons, 4 runs (2 atoms, 7×7×7 k-mesh): 14 to 81 s each on 16 vCPUs, summing to 2.4 min."]}}